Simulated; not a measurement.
{"formula": "Au5Sb", "space_group": "C2/m", "property": "Bader charges", "method": {"name": "r²SCAN, with Bader's analysis of the density", "program": "our DFT code", "known_error": "In our tests on over 100 crystals, our DFT code's and VASP's mean charges of an element differed by 0.01 e in the median, and by about 0.3 e at most, in perchlorates, where our DFT code's match a calculation with all the electrons."}, "notes": ["Sites are numbered by element in the order of the structure's list, and are given only where an element's atoms differ by 0.05 e or more.", "A Bader charge is not an oxidation state: in a salt it's usually smaller, and in an alloy it also counts how the atoms share the space.", "Our own script averages the atoms' charges, and gives any maximum of the density on a bond between two like atoms of a non-metal or metalloid to those atoms.", "Electrons between the atoms, as in an electride, count as an atom's unless the density has a maximum there.", "The values leave out spin–orbit coupling."], "caution": "The crystal's structure or ground state is in some doubt; see the notes after the results.", "values": {"mean_charges_e": {"Au": -0.13, "Sb": 0.64}, "charges_of_unlike_sites_e": {"Au1": -0.09, "Au2": -0.11, "Au3": -0.17}, "mean_basin_volumes_Å3": {"Au": 18.8, "Sb": 19.1}}, "structure": {"cell": {"a": 9.436, "b": 4.033, "c": 6.256, "beta": 108.52}, "sites": [["Au", "2a", 0, 0, 0], ["Au", "4i", 0.3329, 0, 0.1554], ["Au", "4i", 0.3294, 0, 0.674], ["Sb", "2c", 0, 0, 0.5]], "relaxed_in": "r²SCAN", "starting_structure": "a calculated one from the Alexandria database"}, "ground_state": {"method": "r²SCAN", "program": "our DFT code", "energy_above_hull_meV_per_atom": 91, "magnetic_order": "none"}, "notes_on_the_results": {"notes": ["The remaining notes are on the crystal's structure and ground state.", "Another structure of this formula, one from Alexandria in space group P-62m, lies 8 meV per atom below the crystal."]}, "run_times": {"this_property": ["Our DFT code, r²SCAN single point with Bader charges (6 atoms, 864 k-points): 50 s on 4 vCPUs (Intel Xeon)."]}}